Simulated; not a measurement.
{"formula": "FeTi4(PO4)6", "space_group": "P-1", "property": "phonon spectrum", "method": {"name": "harmonic phonons by finite displacements in r²SCAN+U", "program": "The DFT code for the forces and phonopy 4.13 for the interpolation, with our own scripts for the force constants and sums", "known_error": "In our tests of r²SCAN on magnetic insulators, mostly with a U, the highest optical frequency at Γ, without any longitudinal shift, was typically 1% from the measured one and at worst 35% (17 crystals), and the entropy, which lacks the spins' part, up to 22% too low (4)."}, "notes": ["The force constants are from frozen waves at 8 distinct wavevectors, on a superlattice that is at least 16 Å across.", "The LO–TO splitting is from Born charges and ε∞ found by perturbation theory with PBEsol+U, on the crystal as relaxed in PBEsol+U, with a U of 3.5 eV on Fe, so the longitudinal modes and the highest frequency are less sure than the rest.", "The optical frequencies at Γ are without the shift of the longitudinal modes.", "The sums over the modes are given whether or not the crystal survives to each temperature, and leave out anharmonicity, thermal expansion and the spins' part.", "An instability between the calculated wavevectors could be missed, as could a weak one to a uniform strain.", "The Debye temperature is that of a Debye spectrum with the same mean frequency, and can lie far from the usual one, which rests on the sound waves.", "The dispersion's lines are in the reciprocal axes of the conventional cell, and run from Γ up to the wave that doubles the primitive cell. A point with * is interpolated, which is least sure for the lowest branches, and can make a real mode imaginary. At ζ = 0 the longitudinal modes have their shift for that direction. Only the lowest and the highest modes are listed, and … stands for the rest.", "Wavevectors q are in the reciprocal axes of the conventional cell.", "The remaining notes are on the crystal's structure and ground state.", "The crystal's structure is within 0.1 Å of space group R-3.", "In our tests on oxides, the gap in r²SCAN with a U missed measured ones by 0.5 eV on average, and was about as often too wide as too narrow.", "r²SCAN+U can choose the wrong magnetic order, or give one to a crystal that really has none.", "With a U, an order of the d orbitals can distort a crystal far more than it really does."], "caution": "Some of these results are doubtful; see the notes after them.", "structure": {"cell": {"a": 8.478, "b": 8.512, "c": 8.514, "alpha": 60.6, "beta": 60.71, "gamma": 60.7}, "sites": [["Fe", "1a", 0, 0, 0], ["Ti", "2i", 0.1448, 0.146, 0.1466], ["Ti", "2i", 0.3673, 0.3676, 0.3679], ["P", "2i", 0.0315, 0.7528, 0.4555], ["P", "2i", 0.2469, 0.5437, 0.9687], ["P", "2i", 0.4547, 0.0302, 0.7532], ["O", "2i", 0.0109, 0.1837, 0.3823], ["O", "2i", 0.0508, 0.9202, 0.2642], ["O", "2i", 0.0824, 0.7373, 0.9459], ["O", "2i", 0.1325, 0.301, 0.506], ["O", "2i", 0.1821, 0.383, 0.0091], ["O", "2i", 0.2219, 0.591, 0.4419], ["O", "2i", 0.2604, 0.0499, 0.9186], ["O", "2i", 0.2994, 0.5036, 0.1338], ["O", "2i", 0.3844, 0.0118, 0.1806], ["O", "2i", 0.4104, 0.5562, 0.7797], ["O", "2i", 0.4422, 0.2204, 0.5913], ["O", "2i", 0.4948, 0.867, 0.6986]], "relaxed_in": "r²SCAN+U (U = 2.5 eV on Fe and 1.4 eV on Ti)", "starting_structure": "a calculated one from the Materials Project"}, "values": {"has_imaginary_modes": false, "highest_frequency_cm-1": 1287, "optical_frequencies_at_gamma_cm-1": [82, 86, 86, 101, 103, 133, 135, 144, 145, 149, 153, 157, 177, 179, 182, 188, 189, 192, 200, 208, 209, 214, 222, 225, 243, 251, 259, 260, 264, 264, 267, 273, 285, 286, 289, 291, 312, 321, 324, 341, 345, 352, 355, 357, 364, 366, 366, 369, 371, 377, 428, 430, 436, 437, 438, 441, 445, 446, 450, 473, 531, 535, 536, 537, 555, 558, 576, 586, 588, 593, 596, 601, 628, 643, 647, 665, 667, 687, 938, 941, 947, 947, 967, 968, 971, 973, 995, 1003, 1047, 1048, 1050, 1051, 1069, 1072, 1079, 1088, 1089, 1089, 1090, 1152, 1218, 1264], "highest_longitudinal_frequency_at_gamma_cm-1": 1282, "frequencies_at_zone_boundary_cm-1": {"q = (0, 1/2, 0)": [56, 59, 83, 86, 94, 106, 111, 115, 118, 121, 125, 133, 143, 152, 163, 168, 178, 181, 184, 200, 203, 206, 209, 215, 220, 223, 225, 238, 240, 244, 258, 260, 271, 277, 279, 287, 292, 298, 298, 299, 317, 331, 338, 344, 345, 348, 358, 361, 366, 368, 377, 399, 406, 422, 428, 437, 438, 444, 444, 452, 454, 462, 464, 539, 541, 549, 550, 558, 559, 582, 582, 593, 593, 598, 600, 641, 644, 654, 659, 668, 674, 939, 940, 956, 961, 961, 969, 983, 984, 999, 1005, 1048, 1050, 1059, 1060, 1066, 1073, 1080, 1080, 1095, 1096, 1150, 1196, 1251, 1251], "q = (0, 0, 1/2)": [57, 62, 83, 86, 93, 107, 111, 116, 117, 119, 126, 136, 144, 150, 164, 170, 179, 180, 181, 202, 205, 209, 209, 212, 215, 224, 224, 235, 238, 241, 258, 268, 269, 279, 279, 287, 291, 297, 298, 299, 315, 330, 338, 343, 345, 354, 359, 364, 366, 366, 375, 398, 405, 422, 430, 436, 438, 444, 446, 451, 452, 462, 464, 540, 540, 548, 549, 559, 560, 583, 583, 591, 593, 600, 601, 643, 644, 653, 656, 669, 675, 937, 942, 957, 959, 962, 974, 980, 985, 999, 1002, 1048, 1048, 1061, 1062, 1067, 1072, 1080, 1080, 1094, 1096, 1150, 1195, 1250, 1252], "q = (1/2, 0, 0)": [57, 67, 84, 86, 93, 106, 110, 116, 117, 119, 125, 135, 143, 150, 163, 171, 176, 182, 186, 200, 206, 210, 211, 213, 214, 221, 226, 237, 240, 242, 255, 266, 268, 277, 282, 286, 291, 294, 300, 301, 314, 332, 336, 343, 345, 353, 357, 363, 366, 369, 376, 397, 405, 424, 429, 432, 441, 443, 445, 450, 454, 463, 464, 539, 541, 548, 549, 558, 560, 580, 584, 592, 592, 601, 601, 643, 645, 653, 656, 668, 674, 944, 944, 952, 955, 959, 971, 984, 986, 1001, 1001, 1047, 1049, 1061, 1062, 1068, 1073, 1079, 1081, 1095, 1095, 1153, 1192, 1251, 1251], "q = (1/2, 1/2, 0)": [73, 78, 89, 92, 94, 99, 110, 111, 117, 121, 121, 128, 135, 143, 148, 158, 160, 168, 181, 184, 197, 205, 206, 218, 221, 232, 233, 244, 249, 256, 261, 269, 274, 278, 283, 287, 297, 301, 303, 306, 318, 332, 334, 342, 346, 353, 354, 361, 363, 370, 379, 388, 397, 412, 420, 428, 436, 440, 443, 445, 449, 471, 477, 534, 538, 547, 553, 555, 558, 579, 586, 588, 596, 596, 604, 638, 649, 655, 658, 674, 674, 939, 942, 954, 957, 964, 966, 980, 984, 998, 1007, 1047, 1050, 1057, 1058, 1069, 1077, 1085, 1086, 1089, 1090, 1143, 1192, 1235, 1270], "q = (1/2, 1/2, 1/2)": [77, 81, 82, 85, 92, 101, 110, 112, 116, 117, 126, 138, 140, 142, 165, 166, 174, 182, 189, 196, 197, 215, 217, 224, 225, 235, 237, 243, 243, 246, 255, 257, 260, 270, 273, 275, 276, 294, 300, 309, 322, 324, 329, 335, 338, 351, 355, 358, 360, 390, 393, 399, 400, 411, 422, 438, 439, 440, 440, 443, 443, 466, 499, 539, 542, 548, 549, 557, 565, 585, 591, 592, 596, 600, 602, 643, 647, 656, 657, 670, 675, 935, 942, 944, 947, 962, 967, 973, 977, 988, 1046, 1047, 1049, 1051, 1052, 1068, 1072, 1085, 1086, 1092, 1093, 1147, 1184, 1215, 1287], "q = (1/2, 0, 1/2)": [78, 80, 88, 93, 93, 98, 110, 113, 114, 123, 123, 130, 139, 139, 143, 155, 160, 168, 180, 184, 200, 208, 208, 215, 222, 232, 236, 242, 246, 251, 262, 271, 273, 280, 283, 289, 296, 298, 304, 307, 319, 331, 335, 343, 344, 349, 360, 364, 365, 366, 381, 385, 398, 410, 421, 431, 436, 442, 442, 446, 448, 470, 476, 531, 540, 546, 554, 555, 556, 583, 586, 588, 594, 595, 604, 638, 650, 654, 659, 672, 674, 935, 944, 955, 959, 961, 964, 982, 987, 999, 1005, 1048, 1051, 1055, 1058, 1070, 1076, 1084, 1086, 1090, 1092, 1142, 1191, 1235, 1271], "q = (0, 1/2, 1/2)": [79, 80, 85, 88, 88, 99, 110, 113, 114, 122, 123, 129, 139, 140, 148, 156, 157, 168, 181, 181, 200, 205, 207, 217, 220, 232, 237, 245, 250, 253, 263, 269, 274, 280, 282, 286, 295, 300, 301, 306, 320, 332, 334, 340, 347, 350, 357, 364, 365, 370, 381, 386, 399, 411, 421, 429, 435, 438, 445, 445, 449, 471, 478, 532, 539, 546, 551, 555, 559, 582, 587, 589, 595, 595, 604, 640, 648, 653, 658, 673, 674, 942, 945, 950, 958, 963, 963, 982, 985, 1000, 1002, 1047, 1049, 1056, 1057, 1069, 1077, 1085, 1086, 1090, 1091, 1139, 1193, 1235, 1271]}, "dispersion_cm-1": {"(ζ, 0, 0)": {"ζ = 0": [0, 0, 0, 82, 86, 86, 101, 103, 134, 135, 145, 145, 149, 153, 157, 177, 179, "…", 1089, 1148, 1204, 1218, 1267], "ζ = 1/4*": [45, 57, 83, 86, 88, 96, 101, 108, 118, 126, 134, 137, 148, 151, 161, "…", 1094, 1151, 1195, 1233, 1264], "ζ = 1/2": [57, 67, 84, 86, 93, 106, 110, 116, 117, 119, 125, 135, 143, 151, 163, "…", 1095, 1153, 1192, 1251, 1251]}, "(0, ζ, 0)": {"ζ = 0": [0, 0, 0, 82, 86, 86, 101, 103, 133, 136, 144, 145, 149, 153, 157, 177, 179, "…", 1090, 1147, 1207, 1218, 1267], "ζ = 1/4*": [44, 58, 82, 86, 88, 94, 101, 109, 119, 125, 134, 138, 148, 151, 158, "…", 1095, 1149, 1199, 1233, 1264], "ζ = 1/2": [56, 59, 83, 87, 94, 106, 111, 115, 118, 121, 125, 133, 143, 152, 163, "…", 1096, 1150, 1196, 1251, 1251]}, "(0, 0, ζ)": {"ζ = 0": [0, 0, 0, 82, 86, 86, 101, 103, 134, 135, 144, 145, 149, 153, 157, 177, 179, "…", 1090, 1146, 1207, 1218, 1268], "ζ = 1/4*": [43, 56, 84, 85, 89, 93, 100, 109, 118, 125, 134, 138, 149, 151, 161, "…", 1094, 1148, 1198, 1233, 1264], "ζ = 1/2": [57, 62, 83, 86, 93, 107, 111, 115, 117, 119, 126, 136, 144, 150, 164, "…", 1096, 1150, 1195, 1250, 1252]}}, "density_of_states": {"bin_width_cm-1": 100, "percent_of_modes": [5, 14, 17, 13, 10, 10, 7, 0, 0, 9, 11, 2, 2]}, "mean_frequency_cm-1": 502, "mean_frequency_by_element_cm-1": {"Fe": 167, "Ti": 333, "P": 644, "O": 509}, "debye_temperature_of_the_mean_frequency_K": 963, "widest_gap_cm-1": 248, "branch_groups": [{"branches": 63, "range_cm-1": [0, 499], "kinetic_energy_percent": {"O": 70, "Ti": 16}}, {"branches": 6, "range_cm-1": [528, 566], "kinetic_energy_percent": {"O": 60, "P": 34}}, {"branches": 6, "range_cm-1": [576, 606], "kinetic_energy_percent": {"O": 54, "P": 32, "Ti": 14}}, {"branches": 6, "range_cm-1": [628, 687], "kinetic_energy_percent": {"O": 62, "P": 29}}, {"branches": 20, "range_cm-1": [935, 1096], "kinetic_energy_percent": {"O": 72, "P": 27}}, {"branches": 1, "range_cm-1": [1103, 1154], "kinetic_energy_percent": {"O": 69, "P": 31}}, {"branches": 3, "range_cm-1": [1184, 1287], "kinetic_energy_percent": {"O": 67, "P": 32}}], "zero_point_energy_meV_per_atom": 93.4, "vibrational_free_energy_meV_per_atom": {"50 K": 93, "100 K": 92, "200 K": 85, "298 K": 72, "600 K": 2, "1000 K": -143}, "vibrational_entropy_J_per_K_mol_atoms": {"50 K": 0.9, "100 K": 3.6, "200 K": 9.8, "298 K": 15.5, "600 K": 28.7, "1000 K": 40.3}, "isochoric_heat_capacity_J_per_K_mol_atoms": {"50 K": 2.1, "100 K": 6.1, "200 K": 12.2, "298 K": 16.0, "600 K": 21.4, "1000 K": 23.5}, "isochoric_specific_heat_at_298_K_J_per_g_K": 0.687, "mean_on_site_force_constant_N_per_m": {"Fe": 115, "Ti": 403, "P": 984, "O": 354}, "rms_displacement_along_one_axis_at_298_K_Å": {"Fe": 0.088, "Ti": 0.067, "P": 0.068, "O": 0.1}, "rms_displacement_along_one_axis_at_0_K_Å": {"Fe": 0.046, "Ti": 0.039, "P": 0.039, "O": 0.06}, "rms_displacement_by_axis_at_298_K_Å": {"Fe": {"a": 0.08, "b": 0.08, "c": 0.079}, "Ti": {"a": 0.067, "b": 0.067, "c": 0.067}, "P": {"a": 0.071, "b": 0.071, "c": 0.071}, "O": {"a": 0.1, "b": 0.1, "c": 0.1}}}, "ground_state": {"method": "r²SCAN+U", "program": "dft", "energy_above_hull_meV_per_atom": 0, "magnetic_order": "ferromagnetic", "kind_of_order_is_decided_in_this_method": false}, "notes_on_the_results": {"notes": ["The zone's boundary is listed only where a wave doubles the cell. The softest mode there has 59% of its kinetic energy on O, 18% on P and 15% on Ti. O moves furthest.", "The forces are those of its calculated ferromagnetic order at 0 K.", "Its d or f orbitals are ordered, and how its modes split depends on which of their states the search found.", "The remaining notes are on the crystal's structure and ground state.", "The crystal's relaxation began in space group R-3 with 35 atoms in the primitive cell, and didn't keep that symmetry.", "The magnetic order is undecided, since the lowest states are too close to rank with confidence. The spins lie 8.5 Å or more apart and hardly couple, so they would be paramagnetic at all but the lowest temperatures."]}, "run_times": {"this_property": ["r²SCAN+U single point, 491 runs (spin-polarised): from 55 s (35 atoms, 4×4×4 k-mesh) to 11 min (70 atoms, 32 k-points) on 16 vCPUs, summing to 33 h.", "PBEsol+U single point, 2 runs (35 atoms, 3×3×3 k-mesh, spin-polarised): 24 to 36 s each on 16 vCPUs (AMD EPYC).", "PBEsol+U search for the lowest filling of the orbitals (35 atoms, 8 k-points, spin-polarised, light settings): 4.6 min on 4 vCPUs (AMD EPYC).", "PBEsol+U relaxation, 2 runs (35 atoms, spin-polarised): 1.7 min (3×3×3 k-mesh, 11 steps) and 1.9 min (108 k-points, 2 steps) on 16 vCPUs (AMD EPYC).", "PBEsol+U single point with band energies, 2 runs (35 atoms, 108 k-points, spin-polarised): 46 s (bands at 38 k-points) and 78 s (bands at 120 k-points) on 16 vCPUs (AMD EPYC).", "PBEsol+U DFPT permittivity and Born charges with their ground state (35 atoms, 60 k-points, 96-point k-mesh for the field's response in a reduced basis, spin-polarised): 9.6 min on 16 vCPUs (AMD EPYC).", "phonopy, phonon spectrum and thermal properties from given force constants (35 atoms): 20 s on 4 vCPUs (AMD EPYC).", "phonopy, phonon density of states from given force constants (35 atoms): 8 s on 4 vCPUs (AMD EPYC).", "phonopy, phonon dispersion from given force constants (35 atoms): 2 s on 4 vCPUs (AMD EPYC).", "Together these used 529 vCPU-hours."]}}